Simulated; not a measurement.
{"formula": "Rb5CmO4", "space_group": "Pmmn", "property": "refractive index and optical absorption", "method": {"name": "r²SCAN+rVV10 by independent particles, moved to HSE06's gap, without excitons, local fields, phonons or spin–orbit coupling", "program": "dft", "known_error": "We have no test on magnets, and in our tests on 54 other crystals with direct gaps over 1.2 eV, it missed the refractive index measured below the gap by 3% on average."}, "notes": ["In a magnet one shift for all transitions is crude, and those within an ion's own shell, which colour many such crystals, are missing. If p, d or f levels of Cm form a band edge, spin–orbit coupling mixes them, which can brighten a weak or forbidden transition, though not one that parity forbids, and can shrink the spread between polarisations. r²SCAN+rVV10 misplaces the f levels of Cm, so the transitions from or to them are unreliable.", "Spin–orbit coupling, which is left out, narrows the band gap by an estimated 0.45 eV, and may move the onsets by as much. A solar cell's efficiency could be far from this one.", "The onsets share the error of HSE06's gap. We have no test on such magnets, and in our tests on four magnetic dioxides of actinides HSE06 missed the measured gap by 0.3 eV on average.", "The remaining notes are on the crystal's structure and ground state.", "Nearly all the compounds of Cm from which the hull is built are copies of like elements' compounds, so a missing competing phase is likelier than usual.", "The gap in r²SCAN+rVV10 is typically 20 to 30% too narrow, by our tests.", "With spin–orbit coupling a gap in r²SCAN+rVV10 is usually too narrow, so it needn't be nearer the real one than the gap without.", "r²SCAN+rVV10 can choose the wrong magnetic order, or give one to a crystal that really has none."], "caution": "The crystal's structure or ground state is in some doubt; see the notes after the results.", "structure": {"origin_choice": 2, "cell": {"a": 8.479, "b": 8.99, "c": 6.56}, "sites": [["Rb", "2a", 0.25, 0.25, 0.1692], ["Rb", "8g", 0.0145, 0.5614, 0.2598], ["Cm", "2b", 0.25, 0.75, 0.7858], ["O", "4e", 0.25, 0.5413, 0.967], ["O", "4f", 0.5292, 0.25, 0.3922]], "relaxed_in": "r²SCAN+rVV10", "starting_structure": "a guess, made by putting other elements into another crystal's structure, with its cell estimated from like compounds, by learned potentials and a fit to DFT's volumes"}, "values": {"refractive_index_at_long_wavelengths": 1.73, "electronic_permittivity": 3.0, "refractive_index_at_589_nm": 1.77, "refractive_index_at_589_nm_by_polarisation": {"along a": 1.78, "along b": 1.78, "along c": 1.76}, "birefringence_at_long_wavelengths": 0.021, "birefringence_at_589_nm": 0.026, "abbe_number": null, "onset_of_direct_absorption_at_1_per_μm_eV": 3.45, "onset_above_band_gap_eV": 0.91, "onset_of_direct_absorption_at_10_per_μm_eV": 4.69, "direct_absorption_at_589_nm_per_μm": 0, "efficiency_of_an_ideal_solar_cell_0.5_μm_thick_by_direct_absorption_percent": 1.8}, "ground_state": {"method": "r²SCAN+rVV10", "program": "dft", "energy_above_hull_meV_per_atom": 0, "magnetic_order": "antiferromagnetic", "kind_of_order_is_decided_in_this_method": false}, "notes_on_the_results": {"notes": ["Every transition is moved up by 1.28 eV, which makes the least direct gap 2.61 eV, as in HSE06. The band gap in HSE06 is 2.53 eV, and without phonons nothing is absorbed between the two.", "The transition across r²SCAN+rVV10's least direct gap, at Γ, is forbidden or nearly so: its Kane energy 2|p|²/m is under 0.01 eV. The first transition at that point whose mean Kane energy is 1 eV or more lies 2.08 eV higher.", "Direct absorption that is under 1 per μm, but can still matter in a thick piece, begins at the least direct gap of 2.61 eV.", "Some polarisation reaches 1 per μm at 3.32 eV, and at 3.75 eV all of them do, a spread of 0.44 eV. By axis, it is first reached at 3.32 eV along a, 3.34 eV along b and 3.75 eV along c.", "Up to 10 eV, the mean ε₂, smoothed by 0.1 eV, has peaks of 2.0 at 5.3 eV, 2.6 at 6.8 eV and 2.2 at 9.3 eV.", "The mean index rises by 0.0337 from 656 to 486 nm, for an Abbe number of 23.0, which doesn't count, since the crystal absorbs at or near those wavelengths.", "Sunlight (AM1.5G) offers 5.8 mA/cm² above the band gap of 2.53 eV, of which a film 500 nm thick on a mirror, with no reflection at its front, absorbs 0.9 by direct transitions. With only the radiative loss of a perfect absorber with that gap, a film's efficiency would be 1.8%.", "The remaining notes are on the crystal's structure and ground state.", "The magnetic order is undecided, since the lowest states are too close to rank with confidence."]}, "run_times": {"this_property": ["HSE06 single point (20 atoms, 16 k-points, spin-polarised): 2.6 min on 16 vCPUs (AMD EPYC).", "r²SCAN+rVV10 single point with independent-particle optics, 2 runs (20 atoms, 72 k-points, spin-polarised): 67 s (1 k-point for the optics, 54 empty bands) and 11 min (115 empty bands, k·p interpolation between the k-points) on 16 vCPUs (Intel Xeon).", "Together these used 4.0 vCPU-hours."]}}